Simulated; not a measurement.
{"formula": "ScVO4", "space_group": "C2/m", "property": "effective masses", "method": {"name": "r²SCAN without spin–orbit coupling or phonons, as the bare bands' conductivity masses, averaged over each edge's carriers at 300 K", "program": "The DFT code and BoltzTraP2 26.3.1", "known_error": "We have no test on bands as narrow as its holes', whose masses depend strongly on the functional, and whose real carriers often hop as small polarons, while in our tests the electrons' masses of 12 semiconductors were 8% off HSE06's."}, "notes": ["A carrier's mass is the harmonic mean over directions.", "The distance to the next band is the least at one k-point, among the states within 0.1 eV of the edge.", "Coordinates of k are in the reciprocal axes of the conventional cell.", "The remaining notes are on the crystal's structure and ground state.", "In our tests on thirteen oxides of pentavalent V, the gap in r²SCAN was from 13% narrower than the measured one to 30% wider, and more often wider."], "structure": {"cell": {"a": 12.41, "b": 3.727, "c": 6.857, "beta": 106.18}, "sites": [["Sc", "4i", 0.2007, 0, 0.301], ["V", "4i", 0.1008, 0, 0.7363], ["O", "4i", 0.0404, 0, 0.3367], ["O", "4i", 0.1392, 0, 0.9871], ["O", "4i", 0.2408, 0, 0.6367], ["O", "4i", 0.3753, 0, 0.2975]], "relaxed_in": "r²SCAN", "starting_structure": "a calculated one from the Open Quantum Materials Database"}, "values": {"electron_mass_mₑ": 1.9, "electron_masses_by_direction_mₑ": {"along b": 0.93, "at 10° from [101]": 2.9, "at 23° from [10−1]": 8.1}, "electron_density_of_states_mass_mₑ": 4.8, "effective_density_of_conduction_states_at_300_K_per_cm3": 2.6e+20, "conduction_bottom_at": "zone-boundary point k = (0, 0, 0.5)", "distance_to_the_next_conduction_band_eV": 0.09, "hole_mass_mₑ": 4.6, "hole_masses_by_direction_mₑ": {"along b": 2.2, "at 14° from the normal to the ab plane": 7.3, "at 14° from a": 17}, "hole_density_of_states_mass_mₑ": 11, "effective_density_of_valence_states_at_300_K_per_cm3": 8.8e+20, "valence_top_at": "near k = (0.25, 0.36, 0)", "distance_to_the_next_valence_band_eV": 0.01}, "ground_state": {"method": "r²SCAN", "program": "dft", "energy_above_hull_meV_per_atom": 88, "magnetic_order": "none"}, "notes_on_the_results": {"notes": ["The remaining notes are on the crystal's structure and ground state.", "The crystal lies 88 meV per atom above another structure of this formula, a measured one (COD 4501809) in space group I4_1/amd."]}, "run_times": {"this_property": ["r²SCAN single point with band energies, 5 runs (12 atoms, 72 k-points): from 7 s (bands at 109 k-points) to 11 s (bands at 320 k-points) on 16 vCPUs (AMD EPYC), summing to 45 s.", "r²SCAN single point with band energies (12 atoms, 72 k-points, bands at 1 k-point): 8 s on 4 vCPUs (AMD EPYC).", "BoltzTraP2, band interpolation and Boltzmann transport (12 atoms, 9 bands, 633 irreducible k-points): 12 s on 4 vCPUs (AMD EPYC).", "Together these used 13 vCPU-minutes."]}}